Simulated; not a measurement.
{"formula": "C4H7CuNO5", "space_group": "P2_1/c", "property": "magnetic ordering temperature, exchange couplings and magnons", "method": {"name": "r²SCAN+rVV10 fit to collinear orders' energies, with a classical Monte Carlo", "program": "The DFT code and UppASD 6.0.2", "known_error": "Our tests had too few crystals with such spins to give its error."}, "notes": ["These values belong to the calculated collinear order, which may well not be the real one, and another order would have others.", "The couplings are from the energies of collinear orders, with the relaxed crystal held. 14 runs were made, in cells of up to 144 atoms. The k-meshes have 8 to 16 points.", "This fit gave KCuF₃ five times its measured temperature, so with spins on Cu its temperatures may be far too high.", "The model leaves out anisotropy, which can hold a collinear order against a small gain.", "The Curie–Weiss temperature is much rougher than an ordering temperature, and can have the wrong sign where couplings compete.", "A coupling's neighbours are the number of such pairs that an atom of its first site has, on average.", "With the same couplings, quantum spins S would have mean-field and Curie–Weiss temperatures (S + 1)/S times as large as these classical ones.", "The remaining notes are on the crystal's structure and ground state.", "r²SCAN binds monovalent Cu in oxides too weakly against divalent Cu and the metal, by about 0.1 eV for each Cu atom in our test against measurement. So it makes Cu₂O unstable against CuO and Cu, though the real one is stable.", "Without a U, the gap in r²SCAN+rVV10 of a compound with moments on an open d shell can be several times too narrow.", "r²SCAN+rVV10 can choose the wrong magnetic order, or give one to a crystal that really has none."], "caution": "Some of these results are doubtful; see the notes after them.", "values": {"curie_temperature_K": null, "mean_field_temperature_K": null, "curie_weiss_temperature_K": -1.8, "model_keeps_the_order": false, "magnon_bandwidth_meV": null, "mean_spins_with_what_they_induce_μB": {"Cu": 1.0}, "chief_couplings": [{"pair": "Cu–Cu", "distance_Å": 5.25, "neighbours": 2, "J_meV": -0.17}, {"pair": "Cu–Cu", "distance_Å": 5.88, "neighbours": 2, "J_meV": 0.01}, {"pair": "Cu–Cu", "distance_Å": 6.31, "neighbours": 2, "J_meV": 0.15}, {"pair": "Cu–Cu", "distance_Å": 7.46, "neighbours": 2, "J_meV": -0.21}, {"pair": "Cu–Cu", "distance_Å": 7.64, "neighbours": 1, "J_meV": -0.02}, {"pair": "Cu–Cu", "distance_Å": 7.72, "neighbours": 1, "J_meV": -0.01}]}, "structure": {"cell": {"a": 5.664, "b": 9.86, "c": 11.758, "beta": 99.49}, "sites": [["N", "4e", 0.0455, 0.1514, 0.2478], ["H", "4e", 0.0134, 0.5111, 0.3882], ["H", "4e", -0.0671, 0.2095, 0.287], ["H", "4e", -0.0266, 0.5441, 0.8086], ["H", "4e", 0.267, 0.6078, 0.3745], ["H", "4e", 0.1465, 0.0624, 0.4106], ["H", "4e", 0.3498, 0.2342, 0.9533], ["H", "4e", 0.4047, 0.6864, 0.5826], ["Cu", "4e", 0.3384, 0.2399, 0.7303], ["C", "4e", -0.0008, 0.2039, 0.0402], ["C", "4e", 0.0735, 0.6129, 0.3688], ["C", "4e", 0.116, 0.0317, 0.3199], ["C", "4e", 0.3486, 0.5272, 0.7919], ["O", "4e", 0.1167, 0.7036, 0.5593], ["O", "4e", 0.1926, 0.2276, 0.5678], ["O", "4e", 0.374, 0.6548, 0.806], ["O", "4e", 0.4183, 0.1851, 0.894], ["O", "4e", 0.4973, 0.0504, 0.2594]], "relaxed_in": "r²SCAN+rVV10", "starting_structure": "a measured one from the Crystallography Open Database"}, "ground_state": {"method": "r²SCAN+rVV10", "program": "dft", "energy_above_hull_meV_per_atom": 144, "magnetic_order": "ferromagnetic", "kind_of_order_is_decided_in_this_method": false}, "notes_on_the_results": {"notes": ["They are fitted to E = −Σ J e·e over pairs of unit vectors, so a positive J favours parallel spins. There are 7 couplings, out to 7.7 Å, which take in those of longer bonds. Of the couplings, 1 is too small to tell from none, and taken as none. The fit misses the energies by 0.00 meV per spin, where those energies span 1.1 meV per spin. One of the orders lies 0.78 meV per spin below the calculated order.", "All of one atom's couplings add up to: Cu −0.47 meV.", "Cooled in UppASD, the model ends in another collinear order, 0.77 meV per spin below this order. In that state the Cu–Cu pairs at 5.25 Å that are parallel in this order have a mean cosine of −1.00, and the Cu–Cu pairs at 7.46 Å that are parallel in this order have a mean cosine of −1.00.", "In a classical Monte Carlo (UppASD) the cooled state orders at 3.0 K, against 4.2 K in mean field. Since that state isn't the collinear order that was calculated, neither of its temperatures is given as a value.", "The remaining notes are on the crystal's structure and ground state.", "The crystal's relaxation moved far from the starting structure.", "Its volume ends 7% smaller and its cell's a ends 14% shorter than in the measured structure from which it began. The calculation leaves out thermal and zero-point expansion.", "The magnetic order is undecided, since the lowest states are too close to rank with confidence.", "The gap depends on the order: in r²SCAN+rVV10 and on the same k-points, another state, with opposed spins and no net moment, has a gap that is 0.15 eV wider."]}, "run_times": {"this_property": ["r²SCAN+rVV10 single point, 14 runs (spin-polarised): from 21 s (72 atoms, 16 k-points) to 49 s (144 atoms, 8 k-points) on 16 vCPUs (AMD EPYC), summing to 7.2 min.", "UppASD, classical Heisenberg Monte Carlo temperature scan with the model's ground state (4 spins and 20 couplings per cell, supercells of some thousands of spins): 28 s on 16 vCPUs (AMD EPYC).", "Together these used 2.0 vCPU-hours."]}}